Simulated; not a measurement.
{"formula": "Y3Ru2Ge", "space_group": "P4/mmm", "property": "electric field gradients and quadrupole couplings", "method": {"name": "r²SCAN", "program": "dft", "known_error": "In our tests on 74 crystals, 83 quadrupole couplings of various elements lay typically 10% from the measured ones, and within 25% four times in five, though small ones can be far off."}, "notes": ["The gradients are for atoms at rest. Vzz is the tensor's principal value of largest size. A coupling is the size of eQVzz/h, for the isotope's tabulated quadrupole moment Q (Stone, IAEA, INDC(NDS)-0833, 2021). A site's number counts its element's sites in the structure's order."], "caution": "Some of these results are doubtful; see the notes after them.", "structure": {"cell": {"a": 3.498, "c": 10.065}, "sites": [["Y", "1a", 0, 0, 0], ["Y", "2g", 0, 0, 0.3234], ["Ru", "2h", 0.5, 0.5, 0.1676], ["Ge", "1d", 0.5, 0.5, 0.5]], "relaxed_in": "r²SCAN", "starting_structure": "a guess, made by putting other elements into a known structure and scaling its cell"}, "values": {"sites": {"Y1": {"Vzz_1e21_V_per_m2": 2.09, "asymmetry": 0.0}, "Y2": {"Vzz_1e21_V_per_m2": 0.72, "asymmetry": 0.0}, "Ru": {"Vzz_1e21_V_per_m2": 2.78, "asymmetry": 0.0, "isotope": "101Ru", "quadrupole_coupling_size_MHz": 30.9, "highest_NQR_line_MHz": 9.27}, "Ge": {"Vzz_1e21_V_per_m2": -0.89, "asymmetry": 0.0, "Vzz_axis": "along c (towards a neighbouring Ru)", "isotope": "73Ge", "quadrupole_coupling_size_MHz": 4.22, "highest_NQR_line_MHz": 0.703}}}, "ground_state": {"method": "r²SCAN", "program": "dft", "energy_above_hull_meV_per_atom": 101, "magnetic_order": "none"}, "notes_on_the_results": {"notes": ["At Ge, a coarser mesh of k-points changes the gradient by 7%.", "By Löwdin's projections, Ge's p orbital along the axis of Vzz holds 1.05 electrons, and the two across it 0.99 each on average. These counts move charge from anions to cations, so they compare only between sites with like neighbours, and to about 0.03 electron. In our tests an imbalance of under 0.2 electron followed the gradient poorly.", "At Y1, Y2 and Ru, a coarser mesh of k-points may change the gradient by up to a quarter, or by 0.04 × 10²¹ V/m² where it is small."]}, "run_times": {"this_property": ["r²SCAN single point with electric field gradients (6 atoms, 3,240 k-points): 10 s on 16 vCPUs (AMD EPYC).", "r²SCAN single point with electric field gradients (6 atoms, 1,568 k-points): 17 s on 4 vCPUs (AMD EPYC).", "r²SCAN single point (6 atoms, 726 k-points): 15 s on 4 vCPUs (AMD EPYC).", "Together these used 4.8 vCPU-minutes."]}}